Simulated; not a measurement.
{"formula": "Pd2PtZn8", "space_group": "C2/m", "property": "relaxed structure and formation energy", "method": {"name": "r²SCAN", "program": "dft", "known_error": "On alloys and other crystals with few anions or none in our tests, it missed measured formation enthalpies by 0.05 eV per atom and volumes by 1.5% on average. Its competing phases and elements may have used any of our builds. Put on one zero, their energies agreed within 0.13 meV per atom in nine of ten, but about one magnetic run in fifty ended in another state."}, "notes": ["A learned potential took the relaxation's first steps, and DFT finished it. No distortion of lower symmetry was looked for, except any that an order of spins or orbitals brings, so the crystal may be unstable against one.", "The values with spin–orbit coupling rest on a further run, with no atom moved. All the others leave it out.", "The hull is built from a list of measured and predicted phases of these elements, in the same method. Most of those were relaxed by a learned potential and then loosely by DFT, which in a few left the potential's cell as it was.", "In our tests the cohesive energies of 22 transition metals missed by 0.4 eV per atom on average, and a compound carries its elements' errors in proportion.", "The states at the Fermi level are averaged over about 0.1 eV.", "A label such as Zn1 counts that element's sites, in the structure's order.", "The formation energy is relative to fcc Pd (ferromagnetic in r²SCAN, unlike the real metal; the moments lower that metal by about 10 meV per Pd atom), fcc Pt and hcp Zn.", "Our list of phases has no other structure of this formula, so none was compared."], "structure": {"cell": {"a": 14.518, "b": 4.398, "c": 4.864, "beta": 94.88}, "sites": [["Pd", "4i", 0.3531, 0, 0.2014], ["Pt", "2a", 0, 0, 0], ["Zn", "4i", 0.0869, 0, 0.5466], ["Zn", "4i", 0.176, 0, 0.0879], ["Zn", "4i", 0.268, 0, 0.6505], ["Zn", "4i", 0.4535, 0, 0.7376]], "relaxed_in": "r²SCAN", "before_relaxation": {"source": "a calculated one from the Alexandria database", "space_group": "C2/m", "cell": {"a": 14.739, "b": 4.479, "c": 4.904, "beta": 95.68}, "sites": [["Pd", "4i", 0.3535, 0, 0.2014], ["Pt", "2a", 0, 0, 0], ["Zn", "4i", 0.0869, 0, 0.5472], ["Zn", "4i", 0.1761, 0, 0.0874], ["Zn", "4i", 0.2691, 0, 0.6498], ["Zn", "4i", 0.4543, 0, 0.7385]]}}, "values": {"formation_energy_eV_per_atom": -0.362, "energy_above_hull_meV_per_atom": 57, "cohesive_energy_eV_per_atom": 2.69, "band_gap_eV": 0.0, "states_at_fermi_level_per_eV_per_atom": 0.26, "unenhanced_sommerfeld_coefficient_mJ_per_K2_per_mol_of_atoms": 0.61, "density_g_per_cm3": 9.99, "volume_Å3_per_atom": 14.07, "magnetic_order": "none", "formation_energy_with_spin_orbit_eV_per_atom": -0.355, "band_gap_with_spin_orbit_eV": 0.0, "states_at_fermi_level_with_spin_orbit_per_eV_per_atom": 0.26, "dimensions_of_bonding": 3, "is_polar": false, "nearest_neighbours_Å": {"Zn–Zn": 2.53, "Pt–Zn": 2.55, "Pd–Zn": 2.58}, "neighbours": {"Pd": "12 Zn at 2.58 to 2.94 Å", "Pt": "10 Zn at 2.55 to 2.84 Å", "Zn1": "8 Zn at 2.53 to 3.12 Å, 2 Pd at 2.63 Å and 2 Pt at 2.63 and 2.84 Å", "Zn2": "1 Pt at 2.55 Å, 3 Pd (1 at 2.58 and 2 at 2.63 Å) and 8 Zn at 2.61 to 3.06 Å", "Zn3": "4 Pd (1 at 2.60, 1 at 2.85 and 2 at 2.94 Å) and 8 Zn at 2.61 to 2.94 Å", "Zn4": "2 Pt at 2.60 Å, 9 Zn at 2.64 to 3.12 Å and 3 Pd (1 at 2.79, 1 at 2.80 and 1 at 2.88 Å)"}, "shortest_distances_of_other_pairs_Å": {"Pd–Pt": 3.27}, "lowest_mixture_of_other_formulas": [{"formula": "PdZn3", "space_group": "I4/mmm", "share_of_atoms": 0.545, "formation_energy_eV_per_atom": -0.376, "structure_is_from": "the Materials Project"}, {"formula": "PtZn3", "space_group": "I4/mmm", "share_of_atoms": 0.364, "formation_energy_eV_per_atom": -0.441, "structure_is_from": "the Materials Project"}, {"formula": "PdZn", "space_group": "P4/mmm", "share_of_atoms": 0.091, "formation_energy_eV_per_atom": -0.596, "structure_is_from": "the Materials Project"}], "energy_above_that_mixture_meV_per_atom": 57}, "notes_on_the_results": {"notes": ["No lower state came from starting with parallel spins."]}, "run_times": {"relaxation_and_ground_state": ["The learned potential PET-MAD, first guess at the structure, which DFT may not use (11 atoms): 16 s on 4 vCPUs (AMD EPYC).", "r²SCAN single point, 2 runs (11 atoms): 13 s (192 k-points, light settings) and 14 s (60 k-points, spin-polarised) on 4 vCPUs (AMD EPYC).", "r²SCAN single point, 3 runs (11 atoms): from 8 s (192 k-points, spin-polarised, light settings) to 14 s (648 k-points) on 16 vCPUs (AMD EPYC), summing to 31 s.", "r²SCAN relaxation, 2 runs (11 atoms): 17 s (240 k-points, 6 steps) and 26 s (648 k-points, 5 steps) on 16 vCPUs (AMD EPYC).", "r²SCAN single point with band energies (11 atoms, 288 k-points, bands at 436 k-points): 17 s on 16 vCPUs (AMD EPYC).", "r²SCAN single point with density of states (11 atoms, 120 k-points, 960-point k-mesh for the density of states): 21 s on 16 vCPUs (AMD EPYC).", "r²SCAN+SOC single point with density of states (11 atoms, 120 k-points, 960-point k-mesh for the density of states): 42 s on 16 vCPUs (AMD EPYC).", "Together these used 44 vCPU-minutes."]}}